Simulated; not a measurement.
{"formula": "WMoMn4", "space_group": "F-43m", "property": "optical response and colour of a metal", "method": {"name": "r²SCAN", "program": "dft", "known_error": "In our tests on 21 metals, its reflectance near 633 nm missed the measured one by 4 percentage points in the median, but by 19 to 28 in copper, TiN and AuAl₂, and in an earlier test by 38 in VN."}, "notes": ["The spectrum is that of independent particles, without local fields or spin–orbit coupling. The free electrons' damping isn't calculated, but taken as 0.1 eV. The transitions between bands are smeared by 0.1 eV, and their lifetimes, which would smooth peaks and dips, are left out.", "A reflectance is a flat surface's at normal incidence, and the colour is that of its mirror reflection in daylight. They and ε are means over polarisations. The film is free-standing and has that mean ε, and the sunlight is AM1.5G. The sphere is far smaller than the wavelength, and a value for a range is a mean over photon energy.", "These are the figures of the magnetic order that is given, and can change much with that order. The plasma energy and colour can be far off if the moments are false. Its magnetic order, with its orbitals, has less symmetry than the structure, and so adds to any difference between polarisations. Domains, or warmth, would average that part out.", "The lowest plasmon is taken as the first energy at which ε₁ rises through zero with an ε₂ under 2, or under 5 if that zero is sharp. The strongest peak of energy loss can lie far higher. Over 8 eV ε₁ often grazes zero, so the plasmon can be many eV wide, and another zero could have counted. Its energy hasn't been tested against measurement.", "The remaining notes are on the crystal's structure and ground state.", "r²SCAN can give a metal moments that are too large, or that the real one lacks, and can choose the wrong order."], "caution": "The crystal's structure or ground state is in some doubt; see the notes after the results.", "values": {"unscreened_plasma_energy_of_free_electrons_eV": 2.16, "lowest_plasmon_eV": 21.39, "interband_onset_eV": null, "reflectance_percent": {"450 nm": 56, "550 nm": 58, "633 nm": 59, "650 nm": 59}, "permittivity_at_633_nm": {"ε1": 5.0, "ε2": 32}, "interband_ε2": {"0.5 eV": 80, "0.75 eV": 51, "1 eV": 44, "1.25 eV": 43, "1.5 eV": 40, "2 eV": 31, "3 eV": 24, "5 eV": 13}, "colour_CIELAB": {"L*": 81, "a*": 0, "b*": 1, "C*": 1}, "sunlight_absorbed_by_an_opaque_piece_percent": 40, "daylight_through_a_10_nm_film_percent": 14, "width_of_hyperbolic_range_eV": null, "absorption_of_a_small_sphere_in_water_um2_per_um3": {"400 to 700 nm": 9.2, "700 to 1350 nm": 3.1}, "mean_interband_ε2_from_800_to_2500_nm": 49}, "structure": {"cell": {"a": 6.876}, "sites": [["W", "4a", 0, 0, 0], ["Mo", "4c", 0.25, 0.25, 0.25], ["Mn", "16e", 0.6251, 0.6251, 0.6251]], "relaxed_in": "r²SCAN", "starting_structure": "a calculated one from the Alexandria database"}, "ground_state": {"method": "r²SCAN", "program": "dft", "energy_above_hull_meV_per_atom": 144, "magnetic_order": "antiferromagnetic"}, "notes_on_the_results": {"notes": ["The free electrons' plasma energy is 2.16 eV (2.3 along b, 2.2 along a and 2.0 along c). The mean ε₁ first rises through zero at 0.15 eV, but with an ε₂ of 158 that is too damped to count as a plasmon. The lowest zero that is sharp, or has little loss, is the plasmon at 21.39 eV.", "The mean ε₂ of the transitions between bands is already over 1 at 0.3 eV, the lowest energy that is looked at, so no onset is given. A clear window, in which it stays under 1 just above the plasmon, is looked for only where the plasmon lies under 5 eV.", "At 633 nm, depending on the polarisation, the reflectance runs from 58 to 60%, a contrast of 3 points by the unrounded values.", "The absorption of a small sphere of it in water has no strong, clear peak between 0.5 and 5 eV, but rises to 39 μm² per μm³ by 5 eV. The sphere's plasmon needs ε₁ near −3.5 and a small ε₂.", "From 2.29 eV to 2.67 eV, ε₁ is negative for one polarisation and positive for another, and that is the widest of several such stretches. But to count as hyperbolic it has to be larger in size than ε₂ in both, and no such range is 0.05 eV wide. Within that stretch it comes nearest at 2.40 eV, where ε is −1.7 + 27i along c and 6.2 + 27i along a.", "The order of its spins splits polarisations that the structure makes alike, so its contrast between polarisations and any hyperbolic range may owe something to that order, and aren't given as values.", "The remaining notes are on the crystal's structure and ground state.", "In its magnetic order, a distortion strains the crystal by up to 0.5% and shifts atoms by up to 0.06 Å, which is averaged out in the structure that is given."]}, "run_times": {"this_property": ["r²SCAN single point with independent-particle optics (12 atoms, 864 k-points, 201 bands, k·p interpolation between the k-points, spin-polarised): 5.8 min on 16 vCPUs (AMD EPYC)."]}}